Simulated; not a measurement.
{"fragment": "RuH2(PF3)", "formula": "RuPH2F3", "face": "RuAl(110)", "about": "Part of a network of reactions for the thermal atomic layer deposition of RuAl on itself. The slab was cut from the crystal at rev-vdW-DF2's lattice (a = 2.993 Å), and is 6.3 Å thick, with its lowest 50% of atoms held and Al and Ru outermost. In rev-vdW-DF2 its surface energy is 42% above that of the lowest face that was tried, (100), at chemical potentials midway between those of the film's equilibria with its two neighbouring solids. In rev-vdW-DF2's tests of this slab with Cl, CO and an adatom, a finer k-mesh than the energies' moved an energy of adsorption by up to 0.007 eV (0.4%), a wider cell (where the site was the same) by 0.01 eV (0.6%), and more held layers by 0.05 eV (2.7%), where the percentages are of those energies' mean size. The clean slab has no moment in rev-vdW-DF2, but r²SCAN+rVV10 has a magnetic state that is 1 meV an atom lower, which isn't used.", "method": "Plane-wave PAW DFT. rev-vdW-DF2 made the structures and vibrations, from starts that learned potentials proposed, and r²SCAN+rVV10, optB88-vdW and RPBE are single points on those structures. optB88-vdW is close kin to rev-vdW-DF2, so their agreement shows little, and RPBE has no dispersion, so it binds large fragments too weakly. A star marks what is adsorbed. Each fragment is alone in its cell on a clean face, where a film that grows is crowded and rough. Energies are electronic, with no zero-point energy unless they say so. The slab is Al32Ru32, with its lowest 32 atoms held, in a cell of 1.01 nm² by 25 Å, with a dipole correction. Its k-mesh is 2×2 shifted for structures and 3×3 for energies, which are extrapolated from a Gaussian smearing of 0.2 eV. Each energy had a search for lower electronic states. rev-vdW-DF2's also tested for a magnet, and the other methods have spin only where it found one. Free molecules and solids were relaxed in rev-vdW-DF2 too, in cells and meshes of their own, and each method has one cutoff for them and the slab. Atoms count as bonded within 1.22 times the sum of their covalent radii plus 0.1 Å, and hollows of different stacking aren't told apart. Wavenumbers are with the slab held still, so by the reduced mass the stretch of a bond to one of its atoms is too low, by up to about half where that atom is much the lighter.", "search": "The learned potential PET-MAD relaxed 112 starts, which were made by docking it at random sites. It then tried 96 changes to the lowest. Another learned potential relaxed 144 more starts. DFT relaxed 6 of the proposed structures. Its state came from none of those searches' starts, but from a second search or a saddle's descent.", "known_errors": ["Against 9 binding energies of H, O and small molecules on Ru, Rh and Ir, derived from measurements, the mean absolute error was 0.33 eV (29% of the mean size) in rev-vdW-DF2, 0.49 (43%) in r²SCAN+rVV10, 0.33 (29%) in optB88-vdW and 0.29 (25%) in RPBE. In rev-vdW-DF2, all of them were too strong. RPBE's error is mostly that of NH₃ and two alkanes, which it binds too weakly or not at all. In rev-vdW-DF2, 7 differences between them of over 0.2 eV (0.61 on average) were 25% off, and 100% had the right sign. So rev-vdW-DF2 missed our pass mark (0.2 eV and 25%, with differences under 50% off and 85% right in sign). Trends between faces are barely tested. No measured case had a halogen, a precursor or a large ligand, or was on Mo or a compound.", "In all 26 whole reactions that were checked against tabulated enthalpies (of metal halides, carbonyls and RuO₄), all four methods put the way from the gaseous precursor to the film too far uphill, by a mean 1.6 to 1.9 eV a molecule (47% to 57% of the mean size). Their spread doesn't show this error, and how it's shared among the steps is unknown.", "A random 75 early fragments were searched again, about three times as hard and from another seed. In rev-vdW-DF2 that found a state over 0.1 eV lower (3% of a mean formation energy) in 6 of them, by at most 0.8 eV. The larger ones among them had had about 50 to 65 starts on PET-MAD, where later ones have 112."], "first_starts_that_became_something_else_on_PET-MAD": {"RuH(PF3)* + H*": 25, "RuH2(PF2)* + F*": 12, "RuH(PF2)* + F* + H*": 7, "Ru(PF3)* + 2 H*": 7, "others": 14}, "formation_energy_eV": {"reaction": "Ru(solid) + 3 HF(g) + PH3(g) → RuH2(PF3)* + 2 H2(g)", "rev-vdW-DF2": -2.56, "r²SCAN+rVV10": -3.12, "optB88-vdW": -2.69, "RPBE": -1.5, "range": "1.62 eV, 66% of their mean size (0.56 eV without RPBE)", "signs": "agree"}, "in_rev-vdW-DF2": {"bonded": "Ru to 1 Al and 2 Ru; P to 1 Ru; H to 1 Ru (×2)", "bonds_to_the_slab_Å": {"Ru1–Al(s)": [2.43], "Ru1–Ru(s)": [2.51, 2.52], "P3–Ru(s)": [2.16], "H6–Ru(s)": [1.79], "H7–Ru(s)": [1.81]}, "own_bonds_Å": {"Ru1–F2": 2.33, "F2–P3": 1.69, "P3–F4": 1.59, "P3–F5": 1.59, "Ru1–H6": 1.75, "Ru1–H7": 1.71}, "bader_charge_e": -0.73, "bader_charges_e": {"Ru1": -0.1, "F2": -0.79, "P3": 2.15, "F4": -0.8, "F5": -0.8, "H6": -0.19, "H7": -0.2}, "work_function_eV": {"clean": 4.91, "with_it": 4.97}, "d_band_centre_of_the_bonded_atoms_when_clean_eV": -0.83, "largest_move_of_a_slab_atom_Å": 0.2, "wavenumbers_cm-1": "31 56 76 104 126 174 199 207 222 331 352 354 419 485 543 785 800 942 1101 1409 1471", "poses_and_their_eV_above_it_on_the_structures_mesh": [["Ru to 1 Al and 2 Ru; P to 1 Ru; H to 1 Ru (×2)", 0.0], ["Ru to 2 Al and 2 Ru; H to 1 Ru (×2)", 0.27], ["Ru to 2 Al and 2 Ru; H to 1 Ru (×2)", 0.33]], "structure_Å": "Ru1 0.00 0.00 1.92; F2 -0.61 1.99 2.95; P3 -1.71 3.07 2.26; F4 -1.24 4.26 3.20; F5 -2.90 2.58 3.19; H6 1.63 0.63 1.86; H7 0.19 -1.70 1.85; Al(s) -1.17 0.83 -0.05; Ru(s) 1.56 0.70 0.07; Ru(s) -0.12 -1.69 0.07; Ru(s) -1.91 3.25 0.12"}, "doubts": ["Some of these results are doubtful; see the notes after them."], "notes_on_the_results": {"doubts": ["It has a ligand that touches its Ru only by another atom than the usual P, which is 3.53 Å away.", "In DFT 1 of its 6 starts didn't stay whole, and the lowest of those became RuH(PF3)* + H*, so this minimum may be a high and short-lived one, whose energy is no guide to how strongly the face binds it."]}, "run_times": ["a search for a fragment's poses with the learned potential PET-MAD (71 atoms): 587 s on 16 vCPUs (AMD EPYC).", "relaxations with a learned potential, and not DFT (71 atoms): 28 s on one shared H100.", "rev-vdW-DF2 relaxation of a slab, 7 runs (64 to 71 atoms): 22 to 213 s each on 16 vCPUs (AMD EPYC, Intel Xeon).", "rev-vdW-DF2 single point on a slab, with a search for lower electronic states, 3 runs (64 to 71 atoms): 15 to 615 s each on 16 vCPUs (AMD EPYC, Intel Xeon).", "r²SCAN+rVV10 single point on a slab, with a search for lower electronic states, 2 runs (64 to 71 atoms): 202 to 215 s each on 16 vCPUs (Intel Xeon).", "optB88-vdW single point on a slab, with a search for lower electronic states, 2 runs (64 to 71 atoms): 29 to 86 s each on 16 vCPUs (AMD EPYC, Intel Xeon).", "RPBE single point on a slab, with a search for lower electronic states, 2 runs (64 to 71 atoms): 24 to 76 s each on 16 vCPUs (AMD EPYC, Intel Xeon).", "rev-vdW-DF2 force constants of an adsorbate by finite differences in the DFT code, 2 runs (71 atoms): 188 to 509 s each on 16 vCPUs (Intel Xeon)."]}